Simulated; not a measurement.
{"formula": "La3CmO7", "space_group": "Cmcm", "property": "Bader charges", "method": {"name": "r²SCAN, with Bader's analysis of the density", "program": "our DFT code", "known_error": "In our tests on over 100 crystals, our DFT code's and VASP's mean charges of an element differed by 0.01 e in the median, and by about 0.3 e at most, in perchlorates, where our DFT code's match a calculation with all the electrons."}, "notes": ["Sites are numbered by element in the order of the structure's list, and are given only where an element's atoms differ by 0.05 e or more.", "A Bader charge is not an oxidation state: in a salt it's usually smaller, and in an alloy it also counts how the atoms share the space.", "Our own script averages the atoms' charges, and gives any maximum of the density on a bond between two like atoms of a non-metal or metalloid to those atoms.", "The values leave out spin–orbit coupling.", "The remaining notes are on the crystal's structure and ground state.", "Nearly all the compounds of Cm from which the hull is built are copies of like elements' compounds, so a missing competing phase is likelier than usual.", "A partly filled 5f shell has several states in r²SCAN, and a calculation can end in one that is up to 0.1 eV per atom above the lowest, with another gap and another ranking of the magnetic orders.", "The ground state's moments on curium are the spins alone, without the orbital moments that spin–orbit coupling brings. The real moments on curium, and their order, may be quite different, or they may vanish.", "r²SCAN puts the filled 5f levels of curium too high and the empty ones too low, so the real gap may be much wider than r²SCAN's, as it was by 1.5 to 2 eV in our tests of three dioxides.", "r²SCAN can choose the wrong magnetic order, or give one to a crystal that really has none."], "caution": "The crystal's structure or ground state is in some doubt; see the notes after the results.", "structure": {"cell": {"a": 7.821, "b": 11.23, "c": 8.085}, "sites": [["La", "4a", 0, 0, 0], ["La", "8g", 0.2329, 0.2661, 0.25], ["Cm", "4b", 0, 0.5, 0], ["O", "4c", 0, 0.1331, 0.25], ["O", "4c", 0, 0.413, 0.25], ["O", "4c", 0, 0.8715, 0.25], ["O", "16h", 0.2027, 0.3779, 0.5276]], "relaxed_in": "r²SCAN", "starting_structure": "a guess, made by putting other elements into another crystal's structure, with its cell estimated from like compounds, by learned potentials and a fit to DFT's volumes"}, "values": {"mean_charges_e": {"La": 2.15, "Cm": 2.36, "O": -1.26}, "charges_of_unlike_sites_e": {"O1": -1.36, "O2": -1.28, "O3": -1.4, "O4": -1.2}, "mean_basin_volumes_Å3": {"La": 18.8, "Cm": 15.2, "O": 15.1}}, "ground_state": {"method": "r²SCAN", "program": "our DFT code", "energy_above_hull_meV_per_atom": 1, "magnetic_order": "ferromagnetic", "kind_of_order_is_decided_in_this_method": false}, "notes_on_the_results": {"notes": ["The remaining notes are on the crystal's structure and ground state.", "The magnetic order is undecided, since the lowest states are too close to rank with confidence.", "The gap depends on the order: in r²SCAN and on the same k-points, another state, with opposed spins and no net moment, has a gap that is 0.57 eV wider."]}, "run_times": {"this_property": ["Our DFT code, r²SCAN single point with Bader charges (22 atoms, 128 k-points, spin-polarised): 47 s on 16 vCPUs (Intel Xeon)."]}}